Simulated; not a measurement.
{"fragment": "H", "formula": "H", "covered_by": "Ni*, 18 in the cell, or 15.6 a nm²", "face": "NiSi₂(111)", "about": "Part of a network of reactions for the thermal atomic layer deposition of NiSi2 on itself. The slab was cut from the crystal at rev-vdW-DF2's lattice (a = 5.437 Å), and is 10.9 Å thick, with its lowest 50% of atoms held and Si outermost. In rev-vdW-DF2 it had the lowest surface energy of 18 endings of 9 low-index faces that aren't polar, each in its smallest cell, at chemical potentials midway between those of the film's equilibria with its two neighbouring solids. In rev-vdW-DF2's tests of this slab with Cl, CO and an adatom, a finer k-mesh than the energies' moved an energy of adsorption by up to 0.02 eV (2.5%), a wider cell (where the site was the same) by 0.009 eV (1.1%), and more held layers by 0.01 eV (1.2%), where the percentages are of those energies' mean size.", "method": "Plane-wave PAW DFT in our DFT code. rev-vdW-DF2 made the structures and vibrations, from starts that learned potentials proposed, and r²SCAN+rVV10, optB88-vdW and RPBE are single points on those structures. optB88-vdW is close kin to rev-vdW-DF2, so their agreement shows little. RPBE has no dispersion, so it binds large fragments too weakly, to the slab and to each other. A star marks what is adsorbed. Energies are electronic, with no zero-point energy unless they say so. PET-MAD ran with D3 dispersion. The slab is Ni36Si72, with its lowest 54 atoms held, in a cell of 1.15 nm² by 27.5 Å, with a dipole correction. Its k-mesh is 2×2 shifted for structures and 3×3 shifted for energies, which are extrapolated from a Gaussian smearing of 0.2 eV. Each energy had a search for lower electronic states. rev-vdW-DF2's also tested for a magnet, and the other methods have spin only where it found one. But r²SCAN+rVV10, which favours magnets, was tried with spin on this layer in any case. In a bond or a structure the slab's atoms are marked (s) and the layer's (l), and z is from the slab's highest atom under the layer alone. Atoms count as bonded within 1.22 times the sum of their covalent radii plus 0.1 Å, and hollows of different stacking aren't told apart. Wavenumbers are with the slab held still, so by the reduced mass the stretch of a bond to one of its atoms is too low, by up to about half where that atom is much the lighter. The layer is held still too, so the stretch of a heavy atom's bond to one of its light atoms can be several times too low. The layer serves as the surface. Its atoms stay near their places in the lowest arrangement found in which all touch the slab, and none of the slab's moves by over about 1.8 Å. Each energy is taken against that layer alone. Whatever the equation names is added to the whole layer. Whether such a layer would form, or last at a process's temperature, isn't tested here.", "the_layer_alone_in_rev-vdW-DF2": {"copies_by_their_bonds": {"Ni to 3 Ni and 4 Si": 9, "Ni to 1 Ni and 3 Si": 9}, "contacts_of_bonding_length_between_copies": {"Ni–Ni": 27}, "it_rebuilds_the_face": "It moves atoms of the slab by up to about 1.4 Å."}, "known_errors": ["Against 9 binding energies of H, O and small molecules on Ru, Rh and Ir, derived from measurements, the mean absolute error was 0.33 eV (29% of the mean size) in rev-vdW-DF2, 0.49 (43%) in r²SCAN+rVV10, 0.33 (29%) in optB88-vdW and 0.29 (25%) in RPBE. In rev-vdW-DF2, all of them were too strong. RPBE's error is mostly that of NH₃ and two alkanes, which it binds too weakly or not at all. In rev-vdW-DF2, 7 differences between them of over 0.2 eV (0.61 on average) were 25% off, and 100% had the right sign. So rev-vdW-DF2 missed our pass mark (0.2 eV and 25%, with differences under 50% off and 85% right in sign). Trends between faces are barely tested. No measured case had a halogen, a precursor or a large ligand, or was on Mo or a compound.", "That check is of clean faces. Among spectators only two values were checked, water's binding among O on Ru and CO's barrier to burning among O on Rh (with 0.44 of a layer, against the measured 0.5), and the mean absolute error was 0.18 eV (20% of the mean size) in rev-vdW-DF2, 0.33 (37%) in r²SCAN+rVV10, 0.18 (21%) in optB88-vdW and 0.27 (30%) in RPBE. These are too few for a pass.", "A lower arrangement may exist. A fragment that is no step's reactant has seldom had such a start.", "Of 161 random states and tops on covered faces, a search twice as long from another seed found one lower by over 0.1 eV for 29 (18%), by 1.12 eV at most, and only a higher one for 25. It found one for 1 of the 2 that had none.", "In 14 random cases with no spin in the narrower cells, VASP's r²SCAN+rVV10 gave the saddles' heights over their two ends within 0.008 eV of this program's on average (1.0% of their mean size), and 0.04 eV at worst."], "search": "The learned potential PET-MAD relaxed 32 starts. Another learned potential relaxed the lowest again, with more starts. DFT relaxed 4 of the proposed structures.", "reaction": "0.5 H2(g) → H*", "its_energy_eV": {"covered": {"rev-vdW-DF2": 0.03, "r²SCAN+rVV10": -0.08, "optB88-vdW": 0.06, "RPBE": 0.13, "range": "0.21 eV, of values near zero (0.14 eV without RPBE)", "signs": "differ"}, "clean": {"rev-vdW-DF2": -0.28, "r²SCAN+rVV10": -0.42, "optB88-vdW": -0.3, "RPBE": -0.22}}, "rise_from_the_clean_face_eV": {"rev-vdW-DF2": 0.31, "r²SCAN+rVV10": 0.34, "optB88-vdW": 0.36, "RPBE": 0.35, "range": "0.05 eV, 15% of their mean size (0.05 eV without RPBE)", "signs": "agree"}, "in_rev-vdW-DF2": {"bonded": "H to 1 Ni and 1 Si", "bonded_on_the_clean_face": "H to 1 Si", "bonds_to_the_slab_Å": {"H1–Ni(l)": [1.57], "H1–Si(s)": [1.78]}, "bader_charge_e": -0.36, "work_function_eV": {"the_layer_alone": 4.96, "with_it": 4.97}, "wavenumbers_cm-1": "405 796 1523", "structure_Å": "H1 0.00 0.00 1.70; Si(s) -0.02 1.09 0.29; Ni(l) -0.02 -1.13 0.60"}, "run_times": ["a search for a fragment's layers with the learned potential PET-MAD (135 atoms): 3,081 s on 16 vCPUs (AMD EPYC).", "anneals by molecular dynamics, and relaxations with a learned potential, and not DFT (126 atoms): 50 s on one shared H100.", "relaxations with a learned potential, and not DFT, 2 runs (126 to 127 atoms): 1 to 6 s each on one shared H100.", "rev-vdW-DF2 relaxation of a slab in our DFT code, 7 runs (126 to 127 atoms): 72 to 334 s each on 16 vCPUs (AMD EPYC, Intel Xeon).", "rev-vdW-DF2 single point on a slab in our DFT code, with a search for lower electronic states, 4 runs (126 to 127 atoms): 46 to 1,129 s each on 16 vCPUs (AMD EPYC, Intel Xeon).", "a search for a fragment's poses with the learned potential PET-MAD (127 atoms): 72 s on 16 vCPUs (AMD EPYC).", "r²SCAN+rVV10 single point on a slab in our DFT code, with a search for lower electronic states, 2 runs (126 to 127 atoms): 280 to 782 s each on 16 vCPUs (AMD EPYC, Intel Xeon).", "optB88-vdW single point on a slab in our DFT code, with a search for lower electronic states, 2 runs (126 to 127 atoms): 78 to 80 s each on 16 vCPUs (AMD EPYC, Intel Xeon).", "RPBE single point on a slab in our DFT code, with a search for lower electronic states, 2 runs (126 to 127 atoms): 69 to 92 s each on 16 vCPUs (AMD EPYC, Intel Xeon).", "r²SCAN+rVV10 single point on a slab in our DFT code, with a search for lower electronic states, 2 runs (126 to 127 atoms): 407 to 561 s each on 32 vCPUs (AMD EPYC).", "rev-vdW-DF2 force constants of an adsorbate by finite differences in our DFT code (127 atoms): 155 s on 16 vCPUs (Intel Xeon)."]}